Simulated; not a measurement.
{"formula": "In4As3P", "space_group": "Pmm2", "property": "point defect", "of": {"defect": "Sn on In's site", "site": ["In", "1a", 0, 0, 0]}, "method": {"name": "HSE06 supercell at one k-point, with the atoms held where r²SCAN+rVV10 left them after a search in PBEsol, and corrected for its size", "program": "VASP 6.6.1, with our DFT code for the band gap and the permittivities, and pydefect 0.10.1 for the correction", "known_error": "Twenty donors' levels were 0.13 eV from measured ones on average, but the eight deeper than 0.1 eV were 0.3 off and the worst 1.2."}, "notes": ["A shallow level's depth isn't the hybrid's own, since the model takes its mass and permittivity from the study in r²SCAN."], "caution": "Some of these results are doubtful; see the notes after them.", "values": {"host_band_gap_eV": 0.64, "stable_charges": [1, 0], "transition_levels": [{"charges": "+1/0", "above_valence_band_eV": 0.64, "below_conduction_band_eV": 0.0, "kind": "shallow donor"}]}, "structure": {"cell": {"a": 4.264, "b": 8.531, "c": 6.032}, "sites": [["In", "1a", 0, 0, 0], ["In", "1b", 0, 0.5, 0.0151], ["In", "2h", 0.5, 0.2559, 0.4998], ["As", "1c", 0.5, 0, 0.2544], ["As", "2g", 0, 0.2536, 0.7538], ["P", "1d", 0.5, 0.5, 0.2532]], "relaxed_in": "r²SCAN+rVV10", "starting_structure": "a calculated one from the Materials Project"}, "ground_state": {"method": "r²SCAN+rVV10", "program": "our DFT code", "energy_above_hull_meV_per_atom": 2, "magnetic_order": "none"}, "notes_on_the_results": {"notes": ["Charges from +1 to −1 were calculated, in a supercell of 48 atoms whose images lie 10.4 Å apart. There, at one mean-value k-point, away from Γ, VASP relaxed twelve defect structures with PBEsol, and then, with r²SCAN+rVV10, the best at each charge that the defect held. A relaxation stops, often at its first step in the second functional, once it is predicted to gain under 4 meV more in the first or 8 meV in the second, and that gain is counted. One that runs out of steps may have up to 50 meV left. The size correction (after Kumagai and Oba) uses a static permittivity of 13.7 to 14.4 by axis, from our DFT code's perturbation theory with r²SCAN. That functional gives this crystal a direct gap of only 0.36 eV, so the permittivity is a rough one, from a coarse k-mesh that avoids the points of high symmetry. Of three sites it is on the one that is lowest at a charge of +1, by 0.03 and 0.05 eV in PBEsol. Its other charges were started only there, and on another site its levels may differ.", "VASP then ran HSE06 on two of the defect's structures and on the perfect cell, with the atoms held. Those are the states that were stable in r²SCAN or might become so, and the hybrid hasn't tested any other charge. The valence-band top is the perfect cell's highest level, moved by r²SCAN's step from its k-point to the true top, and the gap of 0.6 eV is HSE06's by our DFT code.", "As the Fermi level rises through the gap, the defect's charge goes from +1 to 0. (+1/0) is shallow: no deeper state of its electron was found, and a hydrogen-like model with a calculated band mass of 0.057 free-electron masses binds it by under 0.01 eV. No negative state was found to be stable in the gap.", "Counting from the valence-band top, the study from r²SCAN+rVV10's energies, in the same gap, has (+1/0) shallow, under 0.01 eV from the conduction-band bottom by a hydrogen-like model.", "At a charge of +1, it has 4 As at 2.62 Å, where In had 4 As at 2.63 Å.", "With so narrow a gap in r²SCAN the bands are far from parabolic, so the band mass is rough, and so is a shallow level's depth. Only the nearest neighbours are listed, so longer bonds may be left out.", "The remaining notes are on the crystal's structure and ground state.", "In r²SCAN+rVV10, a gap as narrow as this crystal's is often half the real one, or less."]}, "run_times": {"this_property": ["Our DFT code, r²SCAN single point, 2 runs (8 atoms): 10 s (54 k-points) and 20 s (180 k-points) on 4 vCPUs (AMD EPYC).", "Our DFT code, r²SCAN single point with band energies (8 atoms, 108 k-points, bands at 135 k-points): 10 s on 16 vCPUs (AMD EPYC).", "Our DFT code, r²SCAN single point with band energies, 3 runs (8 atoms, 108 k-points): from 10 s (bands at 4 k-points) to 14 s (bands at 17 k-points) on 4 vCPUs (AMD EPYC), summing to 35 s.", "Our DFT code, HSE06 single point with band energies (8 atoms, 108 k-points, bands at 3 k-points): 2.3 min on 16 vCPUs (AMD EPYC).", "Our DFT code, r²SCAN DFPT permittivity and Born charges with their ground state (8 atoms, 54 k-points): 87 s on 16 vCPUs (AMD EPYC).", "Our DFT code, r²SCAN DFPT Γ-point phonons with their ground state (8 atoms, 54 k-points): 7.7 min on 16 vCPUs (AMD EPYC).", "pydefect, finite-size charge corrections, 12 runs: 2 to 4 s each on 4 vCPUs (AMD EPYC), summing to 33 s.", "Its runs, timed or not, include those on the perfect crystal, and the semilocal search for the defect's structures."]}}